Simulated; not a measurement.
{"formula": "Sr3AgPtO6", "space_group": "R-3c", "property": "electric field gradients and quadrupole couplings", "method": {"name": "r²SCAN", "program": "dft", "known_error": "In our tests on 74 crystals, none a known magnet or with a U, 83 quadrupole couplings lay typically 10% from the measured ones, but small ones can be far off, and in four salts with nearly degenerate d orbitals Fe's Mössbauer splittings were mostly 1.6 to 3 times too large."}, "notes": ["The gradients are for atoms at rest. Vzz is the tensor's principal value of largest size. A coupling is the size of eQVzz/h, for the isotope's tabulated quadrupole moment Q (Stone, IAEA, INDC(NDS)-0833, 2021).", "Spin–orbit coupling is left out, which can move the gradients at and beside Pt. In our tests it moved some heavy elements' by next to nothing, and Bi's in Bi₂Se₃ by over half.", "The gradients are those of the magnetic state, whose order, uneven filling of the orbitals or slight distortion can give a site a gradient or an asymmetry that the structure's symmetry forbids. Where it makes a site's atoms differ, the largest is given. An NQR line leaves out the hyperfine field of that order, which would split it.", "The remaining notes are on the crystal's structure and ground state.", "Without a U, r²SCAN can turn an insulating oxide or halide with moments into a metal.", "r²SCAN can give a metal moments that are too large, or that the real one lacks, and can choose the wrong order."], "caution": "Some of these results are doubtful; see the notes after them.", "structure": {"cell": {"a": 9.561, "c": 11.875}, "sites": [["Ag", "6a", 0, 0, 0.25], ["Sr", "18e", 0.3589, 0, 0.25], ["Pt", "6b", 0, 0, 0], ["O", "36f", 0.0213, 0.1794, 0.3998]], "relaxed_in": "r²SCAN", "starting_structure": "a guess, made by putting other elements into another crystal's structure, and relaxing or resizing it with learned potentials"}, "values": {"sites": {"Ag": {"Vzz_1e21_V_per_m2": -4.74, "asymmetry": 0.03}, "Sr": {"Vzz_1e21_V_per_m2": -4.37, "asymmetry": 0.15, "isotope": "87Sr", "quadrupole_coupling_size_MHz": 32.2, "highest_NQR_line_MHz": 5.36}, "Pt": {"Vzz_1e21_V_per_m2": null}, "O": {"Vzz_1e21_V_per_m2": 9.86, "asymmetry": 0.55, "Vzz_axis": "towards a neighbouring Pt", "isotope": "17O", "quadrupole_coupling_size_MHz": 6.1, "highest_NQR_line_MHz": 1.74}}}, "ground_state": {"method": "r²SCAN", "program": "dft", "energy_above_hull_meV_per_atom": 0, "magnetic_order": "antiferromagnetic", "kind_of_order_is_decided_in_this_method": false}, "notes_on_the_results": {"notes": ["In 10²¹ V/m², Vzz comes out as −9.36 (asymmetry 0.01) at Pt. That isn't given as a value, since it's what is left of large parts that cancel, on which our codes have disagreed.", "By Löwdin's projections, O's p orbital along the axis of Vzz holds 1.49 electrons, and the two across it 1.73 each on average. These counts move charge from anions to cations, so they compare only between sites with like neighbours, and to about 0.03 electron. In our tests such counts followed large changes of a gradient, but not always those of about 10%.", "At Ag and Sr, a coarser mesh of k-points may change the gradient by up to a quarter, or by 0.04 × 10²¹ V/m² where it is small.", "The remaining notes are on the crystal's structure and ground state.", "The magnetic order is undecided, since the lowest states are too close to rank with confidence.", "The ground state's Fermi level lies about 0.3 eV below a gap of about 2.5 eV, with 4 holes between them for every 44 atoms.", "Spin–orbit coupling takes the ground state's density of states at the Fermi level from 0.34 to 0.44 per eV per atom.", "The moments vanish in a run with spin–orbit coupling, so the magnetic order that is given may exist only without it."]}, "run_times": {"this_property": ["r²SCAN single point with electric field gradients, 2 runs (44 atoms, spin-polarised): 63 s (90 k-points) and 96 s (160 k-points) on 16 vCPUs (AMD EPYC).", "r²SCAN single point (44 atoms, 250 k-points, spin-polarised): 4.4 min on 16 vCPUs (AMD EPYC).", "Together these used 1.9 vCPU-hours."]}}